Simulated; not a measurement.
{"material": "amorphous SiO₂/largely crystalline HfO₂ with an oxide layer of 75% Sr and 25% Mg", "family": "dipole layers between amorphous silica and largely crystalline hafnia", "design": {"dopant": "Mg", "codopant": "Sr", "share": 75}, "added_cations_1e14_per_cm2": {"Mg": 1.81, "Sr": 5.44}, "method": "Learned potentials made this structure. NEP89 quenched the two films, and PET-MAD relaxed them, and then, with every mass set to 25 u, melted the middle of the stack at 5000 K, held it at 3200 K for 4.5 ps, cooled it to 1400 K in 9 ps and then to 100 K, and relaxed it. r²SCAN at 500 eV (PAW, Γ point, dipole correction) then relaxed it for up to 12 steps, towards 0.12 eV/Å. Atoms tagged 0 stayed where the potentials put them, and those tagged 2 moved as one body. The undoped stacks' and crystalline oxides' values were calculated beforehand in the DFT code, with the same PAW files. A threshold shift is the vacuum step of a blank, which is the same stack with a layer of HfO₂, less this stack's.", "check_against_measurements": "This method missed its check: for six elements, differences between mean shifts were 0.32 V off, where 0.25 was allowed and predicting no change gives 0.44. That supports a large change's direction, and not its size. The other quantities are unchecked. Measured with Sr alone, in other stacks: the most negative of five caps of unknown dose (Kirsch et al., Applied Physics Letters, 2008), whose shifts were 0.25 to 0.6 V in size (Sivasubramani et al., VLSI Symposium 2007).", "limits": "There is no silicon channel, gate metal or fixed charge, and the layer was put at the interface by hand. The potentials have no explicit long-range electrostatics. PET-MAD's energies favour large dipoles more than r²SCAN's do, so it probably exaggerates differences between layers. The slab's free faces can set its gap. The melt's height is fixed by an assumed volume for each oxide, which the added thickness mostly repeats.", "note": "This is one small glass. Its step scatters from glass to glass by 0.6 to 1.2 V, depending on the layer, so only the mean of many is a prediction. A state's shares are as the DFT code divides it among the atoms, and another division would give other shares.", "zero_of_the_shifts": "The blank only adds HfO₂ to HfO₂, which should shift nothing, yet its vacuum step lies 0.26 ± 0.05 V from that of the stack with no layer, for an unknown cause. So the zero of these shifts is unsure by about that much, and those from the blank were mostly more negative than the measured ones.", "threshold_shift_of_all_cells_V": {"mean": -1.016, "standard_error": 0.078, "cells": 127, "mean_from_the_stack_with_no_layer": -0.744}, "r2SCAN": {"vacuum_step_hafnia_less_silica_eV": 2.039, "slab_gap_eV": 1.744, "highest_filled_state_shares": {"O": 0.92, "Si": 0.0, "Hf": 0.05, "Mg": 0.0, "Sr": 0.02}, "lowest_empty_state_shares": {"O": 0.65, "Si": 0.33, "Hf": 0.0, "Mg": 0.0, "Sr": 0.01}, "threshold_shift_V": -3.015, "largest_force_left_eV_per_angstrom": 0.533, "dopants": {"Mg": {"effective_coordination_number": 3.99, "oxygen_bond_angstrom": 1.984, "share_of_its_oxygens_on_Si": 0.86, "share_of_its_oxygens_on_Hf": 0.29}, "Sr": {"effective_coordination_number": 5.15, "oxygen_bond_angstrom": 2.537, "share_of_its_oxygens_on_Si": 0.57, "share_of_its_oxygens_on_Hf": 0.5}}, "Si_O_Si_bridges": 41, "oxygens_on_one_Si": 13, "O_O_bonds": 0}, "structure_from_the_learned_potentials": {"cell_angstrom": [10.5, 10.5, 29.0], "elements": "O O O O O O Si O Si Si Si O O O O O Si Si Si O O O O O O Si Si Si O O O Si O O O O Si O O O O Si O O O O Si Si O O Si Si O O Si O O O O O Si Si Si Si O O O Si O O O Si O O Hf O O Hf O Hf O O O Hf O Hf O O O O Hf O Hf Hf Hf Hf O O O O O O Hf O O O Hf O Hf O O O O Hf O O Hf Hf O O O Hf O O Hf O Hf O O O Hf Hf O O O Hf Hf O O O O Hf O O Mg O Sr Mg O Sr Sr Sr O O O O Sr Sr O O", "tags": "1011100110110100010100100110001000010111100100001000111100111110010101012111221222212211122121112112112221111211222212122112211221112212211122211111111111111111", "positions_angstrom": [[7.972, 2.753, 9.738], [5.072, 6.774, 6.582], [4.494, 6.444, 10.603], [7.782, 4.258, 11.698], [0.26, 8.163, 11.926], [7.881, 7.636, 6.245], [1.552, 8.604, 6.587], [6.926, 8.366, 11.204], [4.269, 5.031, 9.893], [4.148, 9.952, 6.42], [6.997, 0.839, 11.633], [3.142, 4.17, 10.726], [2.979, 3.093, 6.489], [5.6, 2.124, 16.138], [3.766, 5.393, 8.312], [9.77, 1.144, 8.676], [4.413, 2.364, 6.721], [6.615, 8.681, 12.808], [8.202, 1.289, 9.08], [5.702, 4.235, 9.845], [1.189, 4.68, 8.071], [5.832, 3.13, 6.413], [0.826, 9.738, 9.97], [2.469, 7.542, 7.452], [9.342, 5.638, 5.524], [0.599, 6.712, 12.74], [4.004, 10.334, 12.017], [9.357, 4.074, 5.97], [6.7, 7.83, 8.436], [0.802, 9.751, 7.451], [0.892, 7.046, 9.729], [0.252, 5.694, 8.932], [4.373, 0.968, 5.872], [9.897, 6.681, 7.931], [2.63, 5.498, 5.989], [7.98, 6.284, 10.207], [3.447, 0.871, 8.874], [5.792, 10.264, 12.279], [9.062, 8.542, 9.723], [6.074, 2.192, 11.452], [9.691, 5.88, 12.426], [7.42, 2.819, 6.692], [1.883, 1.278, 8.69], [1.44, 3.634, 12.991], [0.444, 3.66, 5.882], [4.423, 2.023, 8.309], [1.805, 4.212, 6.614], [0.62, 0.262, 8.69], [7.816, 9.129, 13.749], [3.784, 10.035, 8.012], [9.432, 7.019, 6.391], [6.34, 7.835, 6.859], [3.206, 0.648, 13.071], [10.016, 4.816, 10.06], [7.588, 7.802, 9.86], [1.951, 6.069, 12.057], [8.34, 2.939, 5.284], [7.462, 1.465, 7.626], [3.919, 4.86, 13.194], [3.814, 0.321, 10.383], [7.147, 2.691, 16.147], [8.879, 5.311, 11.134], [2.573, 4.484, 12.295], [3.541, 6.37, 7.037], [8.438, 3.956, 7.368], [7.405, 0.289, 10.078], [2.795, 9.296, 5.714], [6.816, 3.404, 10.665], [5.598, 9.187, 6.294], [8.289, 1.088, 12.459], [0.24, 7.899, 5.848], [0.041, 8.345, 10.333], [7.697, 3.208, 21.697], [5.058, 3.209, 18.726], [2.539, 6.534, 19.538], [9.501, 8.27, 16.198], [7.696, 10.21, 21.698], [3.858, 1.455, 22.195], [0.557, 3.012, 18.976], [1.193, 6.704, 23.29], [7.741, 1.457, 23.655], [10.225, 6.706, 21.896], [10.224, 3.206, 21.898], [7.128, 3.117, 19.554], [2.488, 4.954, 23.666], [1.193, 3.204, 23.29], [9.039, 8.5, 19.989], [1.013, 9.814, 18.584], [6.591, 9.272, 16.386], [7.74, 4.956, 23.653], [6.448, 3.203, 23.284], [1.004, 6.92, 18.235], [9.11, 4.955, 22.182], [2.447, 3.326, 19.478], [4.838, 5.157, 18.027], [7.806, 10.311, 19.542], [0.047, 1.454, 23.71], [1.212, 5.104, 20.118], [8.861, 10.158, 17.829], [5.301, 1.453, 23.716], [8.82, 4.791, 19.991], [6.345, 1.107, 19.048], [1.194, 10.203, 23.291], [0.046, 4.955, 23.712], [2.447, 6.708, 21.709], [3.339, 8.414, 20.125], [10.386, 4.934, 18.619], [7.616, 3.345, 17.593], [4.653, 1.504, 17.806], [10.223, 10.204, 21.899], [2.692, 1.834, 17.798], [8.679, 1.556, 20.059], [4.971, 10.204, 21.903], [6.447, 6.703, 23.284], [2.488, 1.458, 23.667], [5.3, 8.453, 23.715], [5.471, 8.398, 17.728], [9.111, 1.455, 22.183], [3.498, 1.46, 20.108], [2.446, 3.209, 21.707], [7.698, 6.708, 21.697], [7.533, 6.612, 19.536], [2.695, 4.734, 18.022], [2.488, 8.456, 23.664], [3.86, 8.454, 22.193], [9.003, 6.561, 18.205], [10.07, 8.384, 18.133], [5.3, 4.954, 23.715], [7.74, 8.456, 23.652], [8.171, 1.503, 15.77], [2.706, 10.182, 19.494], [8.435, 9.881, 15.619], [0.046, 8.453, 23.712], [4.971, 3.204, 21.903], [6.52, 8.548, 19.398], [6.448, 10.203, 23.285], [9.111, 8.454, 22.182], [10.345, 4.579, 16.619], [6.442, 6.552, 17.649], [10.263, 0.29, 15.018], [4.972, 6.703, 21.901], [3.858, 4.954, 22.194], [2.446, 10.21, 21.708], [3.797, 5.026, 20.13], [5.223, 4.094, 14.573], [0.938, 7.11, 14.222], [2.033, 5.445, 15.866], [4.188, 6.824, 12.514], [4.574, 4.901, 16.117], [8.342, 5.985, 15.96], [1.388, 9.63, 13.846], [0.135, 1.431, 17.346], [3.92, 7.03, 17.995], [3.552, 8.771, 12.036], [5.677, 7.584, 13.417], [4.171, 9.993, 18.064], [9.615, 2.449, 13.861], [3.241, 8.224, 9.791], [7.19, 3.841, 14.969], [6.354, 5.027, 19.671]]}, "structure_after_r2SCAN": {"cell_angstrom": [10.5, 10.5, 29.0], "elements": "O O O O O O Si O Si Si Si O O O O O Si Si Si O O O O O O Si Si Si O O O Si O O O O Si O O O O Si O O O O Si Si O O Si Si O O Si O O O O O Si Si Si Si O O O Si O O O Si O O Hf O O Hf O Hf O O O Hf O Hf O O O O Hf O Hf Hf Hf Hf O O O O O O Hf O O O Hf O Hf O O O O Hf O O Hf Hf O O O Hf O O Hf O Hf O O O Hf Hf O O O Hf Hf O O O O Hf O O Mg O Sr Mg O Sr Sr Sr O O O O Sr Sr O O", "tags": "1011100110110100010100100110001000010111100100001000111100111110010101012111221222212211122121112112112221111211222212122112211221112212211122211111111111111111", "positions_angstrom": [[7.971, 2.775, 9.686], [5.072, 6.774, 6.582], [4.452, 6.438, 10.617], [7.807, 4.272, 11.63], [0.209, 8.204, 11.893], [7.881, 7.636, 6.245], [1.552, 8.604, 6.587], [6.676, 8.399, 11.016], [4.269, 5.047, 9.876], [4.148, 9.952, 6.42], [6.914, 0.877, 11.696], [3.081, 4.149, 10.547], [2.979, 3.093, 6.489], [5.547, 2.803, 15.546], [3.766, 5.393, 8.312], [9.77, 1.144, 8.676], [4.413, 2.364, 6.721], [6.554, 8.683, 12.651], [8.202, 1.289, 9.08], [5.717, 4.276, 9.796], [1.189, 4.68, 8.071], [5.832, 3.13, 6.413], [0.815, 9.746, 9.951], [2.469, 7.542, 7.452], [9.342, 5.638, 5.524], [0.625, 6.795, 12.68], [3.922, 10.345, 12.047], [9.357, 4.074, 5.97], [6.7, 7.83, 8.436], [0.802, 9.751, 7.451], [0.848, 7.085, 9.685], [0.252, 5.694, 8.932], [4.373, 0.968, 5.872], [9.897, 6.681, 7.931], [2.63, 5.498, 5.989], [8.003, 6.349, 10.225], [3.447, 0.871, 8.874], [5.723, 10.288, 12.244], [9.019, 8.601, 9.699], [6.058, 2.242, 11.395], [9.703, 5.914, 12.408], [7.42, 2.819, 6.692], [1.883, 1.278, 8.69], [1.357, 3.715, 12.775], [0.444, 3.66, 5.882], [4.423, 2.023, 8.309], [1.805, 4.212, 6.614], [0.62, 0.262, 8.69], [7.895, 9.053, 13.361], [3.784, 10.035, 8.012], [9.432, 7.019, 6.391], [6.34, 7.835, 6.859], [3.144, 0.657, 13.104], [10.004, 4.819, 10.042], [7.56, 7.839, 9.84], [1.893, 6.118, 11.869], [8.34, 2.939, 5.284], [7.462, 1.465, 7.626], [3.847, 4.865, 12.935], [3.774, 0.331, 10.382], [7.13, 3.302, 15.653], [8.889, 5.359, 11.124], [2.501, 4.532, 12.074], [3.541, 6.37, 7.037], [8.438, 3.956, 7.368], [7.459, 0.349, 10.165], [2.795, 9.296, 5.714], [6.821, 3.435, 10.614], [5.598, 9.187, 6.294], [8.075, 1.138, 12.694], [0.24, 7.899, 5.848], [-0.002, 8.377, 10.321], [7.53, 3.923, 21.04], [4.899, 3.932, 18.102], [2.366, 7.253, 18.898], [9.542, 8.938, 15.577], [7.529, 10.924, 21.041], [3.691, 2.17, 21.537], [0.442, 3.706, 18.429], [1.026, 7.418, 22.632], [7.573, 2.172, 22.997], [10.058, 7.42, 21.238], [10.057, 3.92, 21.24], [6.894, 3.8, 18.972], [2.32, 5.669, 23.008], [1.026, 3.918, 22.633], [8.838, 9.18, 19.366], [0.865, 10.502, 17.86], [6.418, 9.888, 15.588], [7.573, 5.671, 22.995], [6.28, 3.918, 22.627], [0.791, 7.639, 17.702], [8.943, 5.67, 21.525], [2.301, 4.077, 18.868], [4.678, 5.913, 17.414], [7.576, 10.993, 18.927], [-0.12, 2.169, 23.053], [1.069, 5.798, 19.493], [8.589, 10.722, 17.192], [5.134, 2.168, 23.058], [8.679, 5.55, 19.356], [6.12, 1.794, 18.454], [1.026, 10.918, 22.633], [-0.121, 5.67, 23.054], [2.28, 7.422, 21.051], [3.209, 9.122, 19.469], [10.231, 5.634, 17.983], [7.544, 3.952, 17.088], [4.442, 2.243, 17.174], [10.056, 10.919, 21.242], [2.595, 2.823, 16.924], [8.521, 2.228, 19.366], [4.804, 10.919, 21.245], [6.28, 7.418, 22.626], [2.321, 2.172, 23.01], [5.133, 9.168, 23.058], [5.307, 9.104, 17.032], [8.943, 2.169, 21.525], [3.29, 2.152, 19.346], [2.278, 3.924, 21.05], [7.531, 7.423, 21.04], [7.376, 7.313, 18.885], [2.518, 5.552, 17.423], [2.321, 9.171, 23.007], [3.693, 9.169, 21.536], [8.819, 7.245, 17.509], [9.876, 9.061, 17.563], [5.133, 5.669, 23.058], [7.572, 9.17, 22.995], [8.111, 2.083, 15.34], [2.528, 10.834, 18.855], [8.345, 10.475, 14.993], [-0.121, 9.168, 23.055], [4.804, 3.919, 21.245], [6.326, 9.263, 18.707], [6.28, 10.918, 22.627], [8.944, 9.169, 21.525], [10.131, 4.966, 16.082], [6.274, 7.268, 16.986], [10.214, 0.863, 14.595], [4.805, 7.418, 21.244], [3.691, 5.668, 21.537], [2.278, 10.925, 21.051], [3.659, 5.763, 19.479], [5.211, 4.367, 14.257], [1.047, 7.113, 14.141], [1.98, 4.914, 15.29], [4.095, 6.866, 12.579], [4.455, 5.483, 15.541], [8.158, 6.674, 15.266], [1.402, 9.758, 14.516], [-0.317, 2.142, 16.979], [3.77, 7.794, 17.337], [3.569, 8.771, 12.03], [5.707, 7.559, 13.33], [3.938, 10.721, 17.338], [9.616, 2.916, 13.528], [3.206, 8.22, 9.842], [7.2, 4.418, 14.461], [6.198, 5.741, 19.018]]}, "run_times": ["melt and quench of 2 cells with the learned potential PET-MAD, 64 runs (160 atoms): 2,063 to 6,401 s each on 4 vCPUs (AMD EPYC, Intel Xeon).", "r²SCAN relaxation, 127 runs (160 atoms): 87 to 799 s each on 16 vCPUs (AMD EPYC, Intel Xeon).", "HSE06 single point, 4 runs (160 atoms): 402 to 529 s each on 16 vCPUs (AMD EPYC)."]}